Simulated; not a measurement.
{"property": "adsorption energy", "adsorbate": "HNMe2", "adsorbate_name": "dimethylamine", "adsorbate_formula": "C2H7N", "surface": "Cu(100), with half a layer of Cl in fourfold hollows (c(2×2))", "definition": "The energy of the slab with one adsorbate, less those of the relaxed clean slab and the free adsorbate, so that a negative one means binding. It has no zero-point, thermal or spin–orbit term.", "method": "Plane-wave PAW DFT in our DFT code, with a dipole correction and Gaussian smearing of 0.2 eV, extrapolated to none. r²SCAN+rVV10 relaxed the slabs at a cutoff of 570 eV with a shifted 2×2 mesh, and their energies are single points with a shifted 4×4 mesh. rev-vdW-DF2 and vdW-DF2 each relaxed the lowest structure and its references again, with no search of its own (so a looser form may be lower in it) and with the slab scaled to its own lattice, at 510 eV (570 for vdW-DF2). VASP 6.6.1 repeated the main single points at 600 eV, from two starts of the spins and with a free moment. Its slabs had real-space projectors, and each of their starts began with a rough run in RPBE. The free adsorbate is in a box, at Γ with 0.01 eV of smearing, relaxed from a conformer that the learned potential OrbMol chose. Our DFT code's cutoffs are the middle of a smooth edge, and its single points have its search for lower electronic states. The slab's runs have no spin.", "slab": "The slab was cut from the bulk crystal, with 4 atomic layers. The lowest 2 are held at the bulk's places. Its cell has 64 Cu and 8 Cl, and one adsorbate on one side, which is 0.99 per nm².", "search": "The learned potential PET-MAD with D3 and another learned potential proposed poses from 240 starts and 48 further moves. DFT took a few steps in 10 trials, and went on to relax 5. The search was for the whole molecule, and didn't look for its reactions, whose products may lie much lower. Starts were put in contact, so a barrier may lie between the gas and a structure here.", "known_errors": "This sort of face wasn't checked against measurements. On others r²SCAN+rVV10 mostly bound small adsorbates too strongly, with mean errors of 23% for atoms, radicals and CO on bare metals, 31% for other molecules there and 41% on bare conducting compounds. Against the RPA on its own structures, on Cu, Ru, Mo and TiN, r²SCAN+rVV10 bound molecules more strongly by 0.42 eV on average (44%, in 38 cases), and atoms and radicals by 0.45 eV (12%, in 17). rev-vdW-DF2 did so by 21% and 13%. In 70 random cases, two searches that were at least as thorough as this one differed by over 0.05 eV in five (by up to 1.2 eV, or about 50%), and in a sixth only one of them found a minimum with the molecule whole. So a lower structure is missed in a few per cent or more. In 25 cases, 1.3 to 2 times the area moved the energy by 0.02 eV on average (1%), and 0.19 at most. On ten metallic faces two more held layers moved CO's and O's energies by 0.06 eV on average (2%), and by 0.13 at most.", "adsorption_energy_eV": {"r²SCAN+rVV10": -0.32, "rev-vdW-DF2": -0.29, "vdW-DF2": null, "r²SCAN+rVV10 in VASP": -0.33}, "why_null": {"vdW-DF2": "The slab doesn't keep its form in that functional, where atoms of the clean one moved by up to 1.4 Å."}, "agreement": "The 2 functionals agree on the sign. They span 0.03 eV, or 9% of r²SCAN+rVV10's value.", "in_r²SCAN+rVV10": {"geometry": {"about": "A bond here is a distance within 0.4 Å of the sum of two covalent radii, or 0.3 Å with H.", "binding": "No atom of it is within bonding distance of the surface, and it has no ordinary hydrogen bond.", "pair_that_comes_nearest_to_a_bond_ang": {"adsorbate H to surface Cl": 2.89}, "height_of_its_lowest_N_over_the_outermost_Cl_ang": 2.35, "largest_move_in_the_slab_but_for_H_ang": {"Cl": 0.02}, "shortest_distance_to_its_periodic_images_ang": 6.83}, "parts_of_the_energy_eV": {"straining_the_slab": 0.0, "straining_the_adsorbate": 0.0, "joining_the_two_in_those_shapes": -0.32}, "rVV10's_term_within_the_whole_eV": -0.21, "bader_charges_e": {"net_on_the_adsorbate's_atoms": 0.03}, "dipole_of_the_free_adsorbate_debye": 0.97, "work_function_clean_and_covered_eV": [5.36, 5.02], "other_relaxed_structures": [{"binding": "No atom of it is within bonding distance of the surface, and it has no ordinary hydrogen bond.", "energy_from_the_same_zero_eV": -0.28}, {"binding": "Its N is bonded to 1 Cu of the surface. Within the slab 6 Cu–Cu bonds opened and 1 Cu–Cu bond formed.", "closest_bonds": ["adsorbate N (which had bonds to 2 C and 1 H) to surface Cu (which had 2 Cl among its neighbours), 2.05 Å"], "energy_from_the_same_zero_eV": 0.01}], "structure": {"about": "In Å, from the slab's nearest atom, with z along the outward normal.", "cell_ang": [[10.07, 0.0, 0.0], [0.0, 10.07, 0.0], [0.0, 0.0, 28.0]], "adsorbate": ["C 1.09 -1.87 3.07", "N -0.02 -2.48 2.35", "C -0.60 -3.59 3.08", "H 1.45 -1.00 2.52", "H 0.82 -1.55 4.09", "H 1.91 -2.58 3.14", "H -0.73 -1.78 2.16", "H -1.47 -3.97 2.54", "H -0.91 -3.33 4.10", "H 0.13 -4.40 3.15"], "nearest_atoms_of_the_slab": ["Cl 0.00 0.00 0.00", "Cl -2.52 -2.53 0.00", "Cl 0.01 -5.06 -0.02", "Cl 2.53 -2.54 -0.02", "Cu -1.26 -1.27 -1.65", "Cu 1.26 -1.27 -1.65", "Cu -1.26 -3.79 -1.65", "Cu 1.26 -3.79 -1.65", "Cl 2.52 2.50 0.01", "Cl 5.04 -0.01 0.01"]}}, "as_the_other_functionals_relaxed_it": {"rev-vdW-DF2": {"lattice_longer_by_percent": 1.3, "distance_from_its_H_to_Cl_ang": 2.9}}, "orbital_levels_from_the_vacuum_eV": {"about": "An empty level within 1.2 eV of the vacuum is left out.", "r²SCAN+rVV10": {"free_adsorbate": {"highest_filled": -5.28}}}, "runs_below": "They are those on the slab with its adsorbate, and any that ran out of memory. The references' had like inputs, and are left out with their warnings. The first steps were stopped after six on purpose, which our DFT code can call a failure.", "run_times": ["relaxations with a learned potential, and not DFT (82 atoms): 15 s on one shared H100.", "search for poses with the learned potential PET-MAD-S 1.6.0 and D3 (82 atoms): 1,063 s on 16 vCPUs (AMD EPYC).", "r²SCAN+rVV10 first steps from several poses in our DFT code, 3 runs (82 atoms): 500 to 1,959 s each on 8 vCPUs (AMD EPYC, Intel Xeon).", "r²SCAN+rVV10 relaxation in our DFT code, 3 runs (82 atoms): 1,009 to 1,590 s each on 8 vCPUs (Intel Xeon).", "r²SCAN+rVV10 single point in our DFT code, 3 runs (82 atoms): 281 to 687 s each on 16 vCPUs (AMD EPYC, Intel Xeon).", "rev-vdW-DF2 relaxation in our DFT code (82 atoms): 338 s on 8 vCPUs (AMD EPYC).", "rev-vdW-DF2 single point in our DFT code (82 atoms): 217 s on 16 vCPUs (Intel Xeon).", "vdW-DF2 relaxation in our DFT code (82 atoms): 1,063 s on 8 vCPUs (AMD EPYC).", "vdW-DF2 single point in our DFT code (82 atoms): 157 s on 16 vCPUs (Intel Xeon)."]}